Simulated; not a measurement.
{"series": "Core levels after adsorption of the hydrides of group 16 on bare Cu(111)", "what_changes": "the element", "about": "These values are gathered from the members' own records, and the series may have further members that aren't given here. A pair of members is compared in the methods that have both. The methods disagree on it if two put it in opposite orders, each by more than any stated margin, and it's otherwise too close to tell if one is within that margin. Signs are counted likewise. A percentage is null where the mean size is within the margin. Agreement between methods doesn't show that they're right.", "quantities": [{"quantity": "shift of the named atom's line from the free molecule's, in eV", "methods_and_checks": ["Plane-wave PAW DFT in VASP 6.6.1, as the difference of total energies with and without a core hole, corrected on a surface for the hole's periodic images. Each functional takes the same structure, which r²SCAN+rVV10 in our DFT code relaxed, mostly from a learned potential's proposal. Each element's binding energies are tied to one measured line, so the functionals' agreement on their size shows little, and it's their changes between members that test them. The runs have a frozen core, and on our test molecules r²SCAN's 2p shifts of Al, Si, P and S were on average 6 to 7% larger than all-electron PySCF's, by up to 0.6 eV, and some metals' were off by as large a share or more. A small shift whose initial- and final-state parts nearly cancel can be off by a larger one. A member with unlike atoms of an element gives the sort that its note names. Unless the quantity names an element, that atom can be of another element from one member to the next, as the one that binds comes first. Outside metals each face has its own zero, its vacuum level, so a change of binding energy between faces includes that of their potentials, and spectra wouldn't show it as it stands. Members can differ in their site and coverage, and their own records have the known errors."], "members": [{"member": "H2O", "note": "1s of O in H2O, bonded to 2 H, and to Cu of the surface; counted from free H2O's O bonded to 2 H", "r²SCAN": -1.82, "RPBE": -2.14, "PBEsol": -1.88}, {"member": "H2S", "note": "2p3/2 of S in H2S, bonded to 2 H, and to Cu of the surface; counted from free H2S's S bonded to 2 H", "r²SCAN": -1.32, "RPBE": -1.61, "PBEsol": -1.36}, {"member": "H2Se", "note": "3d5/2 of Se in H2Se, bonded to 2 H, and to Cu of the surface; counted from free H2Se's Se bonded to 2 H; its sort is unchecked against measurements", "r²SCAN": -1.32, "RPBE": -1.59, "PBEsol": -1.36}], "agreement": {"margin": 0.1, "all methods": {"on_each_member's_sign": {"agree": 3, "disagree": 0}, "on_each_pair's_order": {"agree": 2, "disagree": 0, "too_close_to_tell": 1}}, "RPBE against r²SCAN": {"on_each_member's_sign": {"agree": 3, "disagree": 0}, "on_each_pair's_order": {"agree": 2, "disagree": 0, "too_close_to_tell": 1}, "mean_difference": -0.293, "mean_absolute_difference_as_percent_of_the_mean_size": 19.7, "mean_absolute_difference_in_changes_between_members_as_percent_of_their_mean_size": 10.0}, "PBEsol against r²SCAN": {"on_each_member's_sign": {"agree": 3, "disagree": 0}, "on_each_pair's_order": {"agree": 2, "disagree": 0, "too_close_to_tell": 1}, "mean_difference": -0.0467, "mean_absolute_difference_as_percent_of_the_mean_size": 3.1, "mean_absolute_difference_in_changes_between_members_as_percent_of_their_mean_size": 4.0}}}, {"quantity": "shift from the substrate's own line, of a surface atom that the species has changed, in eV", "methods_and_checks": ["Plane-wave PAW DFT in VASP 6.6.1, as the difference of total energies with and without a core hole, corrected on a surface for the hole's periodic images. Each functional takes the same structure, which r²SCAN+rVV10 in our DFT code relaxed, mostly from a learned potential's proposal. Each element's binding energies are tied to one measured line, so the functionals' agreement on their size shows little, and it's their changes between members that test them. The runs have a frozen core, and on our test molecules r²SCAN's 2p shifts of Al, Si, P and S were on average 6 to 7% larger than all-electron PySCF's, by up to 0.6 eV, and some metals' were off by as large a share or more. A small shift whose initial- and final-state parts nearly cancel can be off by a larger one. A member with unlike atoms of an element gives the sort that its note names. Unless the quantity names an element, that atom can be of another element from one member to the next, as the one that binds comes first. Outside metals each face has its own zero, its vacuum level, so a change of binding energy between faces includes that of their potentials, and spectra wouldn't show it as it stands. Members can differ in their site and coverage, and their own records have the known errors."], "members": [{"member": "H2O", "note": "2p3/2 of surface Cu bonded to 9 Cu, and to O of the species", "r²SCAN": -0.38, "RPBE": -0.38, "PBEsol": -0.38}, {"member": "H2S", "note": "2p3/2 of surface Cu bonded to 9 Cu, and to S of the species", "r²SCAN": -0.02, "RPBE": -0.02, "PBEsol": -0.02}, {"member": "H2Se", "note": "2p3/2 of surface Cu bonded to 9 Cu, and to Se of the species; its sort is unchecked against measurements", "r²SCAN": -0.02, "RPBE": -0.02, "PBEsol": -0.02}], "agreement": {"margin": 0.1, "all methods": {"on_each_member's_sign": {"agree": 1, "disagree": 0, "too_close_to_tell": 2}, "on_each_pair's_order": {"agree": 2, "disagree": 0, "too_close_to_tell": 1}}, "RPBE against r²SCAN": {"on_each_member's_sign": {"agree": 1, "disagree": 0, "too_close_to_tell": 2}, "on_each_pair's_order": {"agree": 2, "disagree": 0, "too_close_to_tell": 1}, "mean_difference": 0.0, "mean_absolute_difference_as_percent_of_the_mean_size": 0.0, "mean_absolute_difference_in_changes_between_members_as_percent_of_their_mean_size": 0.0}, "PBEsol against r²SCAN": {"on_each_member's_sign": {"agree": 1, "disagree": 0, "too_close_to_tell": 2}, "on_each_pair's_order": {"agree": 2, "disagree": 0, "too_close_to_tell": 1}, "mean_difference": 0.0, "mean_absolute_difference_as_percent_of_the_mean_size": 0.0, "mean_absolute_difference_in_changes_between_members_as_percent_of_their_mean_size": 0.0}}}]}